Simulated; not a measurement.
{"formula": "TlTmSe2", "space_group": "R-3m", "property": "Seebeck coefficient against doping and temperature", "of": {"carriers": "electrons"}, "method": {"name": "Boltzmann equation at a constant relaxation time, on r²SCAN's bands with spin–orbit coupling and without rVV10", "program": "VASP 6.6.1 and BoltzTraP2 26.3.1", "known_error": "In our only tests with gaps over 1 eV in r²SCAN, on three oxides and TiCoSb, whose gaps reach 2.2 eV, it fell short of all 14 measured coefficients, typically by a third."}, "notes": ["The bands are VASP's, with its own PAW files, since our DFT code can't give spin–orbit coupling with the PAW files that we made to hold 4f in the core. So their gap without the coupling can differ from the ground state's.", "BoltzTraP2 interpolated the bands from 212 k-points that symmetry leaves distinct, and misses further points near the edges by about 1 meV.", "Each mass is that of one parabolic band with as many electrons and the same conductivity or Seebeck coefficient.", "The values without an axis are for grains of all orientations side by side.", "While one sign of carrier conducts, the coefficient depends on how the relaxation time changes with energy, and not on its length. The second set of values has scattering in proportion to the density of states, which in doped crystals missed measurements by more, nearly always falling short, and sometimes had the wrong sign.", "Doping only moves the Fermi level in the static crystal's bands, which is crude at 10²¹ per cm³. Phonon drag and polarons are left out, and whether the crystal can be so doped or so heated isn't calculated.", "The remaining notes are on the crystal's structure and ground state.", "Tm is calculated as trivalent, with its 4f electrons held in the core, so their moment and levels are left out. Its PAW file is pslibrary's, regenerated with an added f projector that was set by agreement with VASP.", "Tm's empty 4f level may really lie below the conduction band, and narrow the gap.", "The gap in r²SCAN+rVV10 is typically 20 to 30% too narrow, by our tests.", "With spin–orbit coupling a gap in r²SCAN+rVV10 is usually too narrow, so it needn't be nearer the real one than the gap without.", "The ground state's values with spin–orbit coupling are our DFT code's without it, plus the changes that VASP finds in r²SCAN, since our DFT code can't add it with our PAW files that hold 4f electrons in the core."], "caution": "Some of these results are doubtful; see the notes after them.", "structure": {"cell": {"a": 4.073, "c": 23.109}, "sites": [["Tl", "3a", 0, 0, 0], ["Tm", "3b", 0, 0, 0.5], ["Se", "6c", 0, 0, 0.2342]], "relaxed_in": "r²SCAN+rVV10", "starting_structure": "a calculated one from the Materials Project"}, "values": {"net_doping_per_cm3": [1e+18, 1e+19, 1e+20, 1e+21], "seebeck_coefficient_microvolt_per_K": {"300 K": [-612, -414, -220, -63], "600 K": [-692, -493, -297, -120], "900 K": [-736, -546, -349, -166]}, "seebeck_coefficient_with_scattering_by_density_of_states_microvolt_per_K": {"300 K": [-584, -387, -194, -38], "600 K": [-653, -454, -257, -71], "900 K": [-557, -492, -296, -106]}, "seebeck_coefficient_by_axis_microvolt_per_K": {"a": {"300 K": [-622, -424, -229, -70], "600 K": [-706, -508, -311, -135], "900 K": [-758, -566, -369, -186]}, "c": {"300 K": [-603, -405, -210, -52], "600 K": [-674, -476, -279, -97], "900 K": [-704, -517, -320, -130]}}, "conductivity_over_relaxation_time_1e18_per_ohm_m_s": {"300 K": [0.028, 0.28, 2.9, 30], "600 K": [0.029, 0.29, 2.9, 28], "900 K": [0.028, 0.28, 2.8, 26]}, "conductivity_over_relaxation_time_by_axis_1e18_per_ohm_m_s": {"a": {"300 K": [0.021, 0.21, 2.2, 26], "600 K": [0.024, 0.24, 2.4, 26], "900 K": [0.025, 0.25, 2.5, 25]}, "c": {"300 K": [0.042, 0.42, 4.2, 37], "600 K": [0.039, 0.39, 3.9, 33], "900 K": [0.034, 0.34, 3.3, 28]}}, "undoped_seebeck_coefficient_microvolt_per_K": {"900 K": 336}, "undoped_seebeck_coefficient_with_scattering_by_density_of_states_microvolt_per_K": {"900 K": 680}, "undoped_seebeck_coefficient_by_axis_microvolt_per_K": {"a": {"900 K": 216}, "c": {"900 K": 440}}, "undoped_conductivity_over_relaxation_time_1e18_per_ohm_m_s": {"900 K": 0.0044}, "undoped_conductivity_over_relaxation_time_by_axis_1e18_per_ohm_m_s": {"a": {"900 K": 0.0031}, "c": {"900 K": 0.0071}}, "undoped_carriers_of_each_sign_per_cm3": {"900 K": 3.8e+16}, "fermi_level_above_the_conduction_band_bottom_eV": {"300 K": [-0.12, -0.06, 0.0, 0.15], "600 K": [-0.29, -0.18, -0.05, 0.13], "900 K": [-0.49, -0.31, -0.12, 0.1]}, "conductivity_mass_in_electron_masses": {"300 K": [1.0, 0.99, 0.98, 0.95], "600 K": [0.98, 0.98, 0.98, 1.0], "900 K": [1.0, 1.0, 1.0, 1.1]}, "seebeck_mass_in_electron_masses": {"300 K": [2.5, 2.5, 2.4, 2.1], "600 K": [2.3, 2.3, 2.3, 2.3], "900 K": [2.3, 2.3, 2.3, 2.4]}, "highest_power_factor_over_relaxation_time_1e10_W_per_m_K2_s": {"300 K": 16, "600 K": 41, "900 K": 73}, "doping_at_that_power_factor_per_cm3": {"300 K": 3e+20, "600 K": 8e+20, "900 K": 1e+21}, "seebeck_coefficient_at_that_power_factor_microvolt_per_K": {"300 K": -147, "600 K": -137, "900 K": -166}, "gap_of_these_bands_eV": 1.24}, "ground_state": {"method": "r²SCAN+rVV10", "program": "our DFT code", "energy_above_hull_meV_per_atom": 0, "magnetic_order_without_4f_moments": "none"}, "notes_on_the_results": {"notes": ["The bands have a gap of 1.24 eV, against a gap of 1.38 eV without spin–orbit coupling. The 4f electrons of Tm are held in the core. That leaves out their moments, which would scatter the carriers, and their levels, which may lie in the gap and trap them.", "Within 0.3 eV of their bottom, the conduction bands have minima at the zone-boundary point k = (0, 0.5, 1) (3 valleys) and at the zone-boundary point k = (0, 0.5, 1) (3 valleys, 0.29 eV higher). Here k is in the reciprocal axes of the conventional cell. Valleys with a barrier of under 15 meV between them count as one.", "At 900 K and light doping, the undoped crystal's own electrons and holes shrink the second set's values, which then hang on the gap.", "The undoped values hang on the gap, and the coefficient above all on the assumption that electrons and holes have the same relaxation time. At 900 K they hold only for a perfect crystal, since a real one's defects can outnumber so few carriers. At 300 and 600 K the gap is too wide for the sums to give them.", "The highest power factor is sought among the dopings of 10¹⁷ to 10²¹ per cm³ that give the coefficient the carriers' own sign, and leave the Fermi level within 0.5 eV of the gap. At 900 K it is still rising at one of those limits.", "The remaining notes are on the crystal's structure and ground state.", "The ground state's band edges weren't searched for again with spin–orbit coupling, so its gap with that may be too wide."]}, "run_times": {"this_property": ["VASP, r²SCAN single point, 2 runs (4 atoms): 17 s (49 k-points, light settings) and 39 s (242 k-points) on 4 vCPUs (AMD EPYC).", "VASP, r²SCAN single point with band energies (4 atoms, 100 k-points, bands at 96 k-points): 73 s on 4 vCPUs (AMD EPYC).", "VASP, r²SCAN+SOC single point with band energies, 3 runs (4 atoms, 100 k-points): from 2.5 min (bands at 48 k-points) to 5.0 min (bands at 128 k-points) on 16 vCPUs (AMD EPYC), summing to 11 min.", "BoltzTraP2, band interpolation and Boltzmann transport (4 atoms, 4 bands, 212 irreducible k-points): 4 s on 4 vCPUs (Intel Xeon).", "BoltzTraP2, band interpolation and search for valleys (4 atoms, 4 bands, 212 irreducible k-points): 3 s on 4 vCPUs (Intel Xeon).", "Together these used 3.0 vCPU-hours."]}}